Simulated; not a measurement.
{"property": "migration barrier, by several methods", "host": "HfO2", "host_structure": "polar orthorhombic", "defect": "interstitial Al", "charge": 3, "unpaired_electrons": 0, "definition": "The highest point of the lowest path that was found on which the guest can travel without end in at least one direction, counted from the defect's lowest form (a form is a relaxed local minimum), at a fixed charge and spin. As for diffusion in equilibrium, the path needn't pass through that form, though a guest that starts there has to get out of it first. The guest may take a host atom's site while that atom stays beside it (within 3.3 Å for the lowest form, unless the path has a lower one, and about 4.7 Å on the way, or 0.3 Å more in the larger cell). It leaves out the energy to form the defect, and any trapping at others. That path is r²SCAN's, for travel along [0 0 1]. A rough first look in r²SCAN tried the charges +3 and +1. This one was taken as the lowest of those over part of the gap. It needn't be the stable one at a given Fermi level.", "in_every_method": "The structures are r²SCAN's, in fixed supercells on the host's r²SCAN lattice, and the other methods' values are at those. A method shares the doubts of those that it builds on. There is no zero-point, thermal or spin–orbit term, and the two functionals have no added dispersion term. The values are for supercells with no spin polarisation, and a state with opposite moments on two parts of the defect can be lower. A charged cell has a uniform background, and no correction, which would nearly cancel in a barrier.", "check_against_measurements": "The only measured barriers of interstitials in oxides were of H, Li and He in TiO₂, SnO₂ and In₂O₃. The methods agreed far better with each other than with those. The search can miss a lower form or path, which no later method would mend, and a measured barrier can include trapping or be along a harder direction.", "methods": [{"method": "r²SCAN", "program": "dft", "how": "Plane-wave PAW DFT, on the host's r²SCAN lattice, with the supercell fixed and all atoms free. Forms were relaxed from many starts and joined by climbing-image elastic bands, in r²SCAN at 420 eV, in 96 sites with one mean-value k-point. The search then went on from its low forms and hops in 288 sites with the Γ point. In all it took 104 relaxations and 73 bands in r²SCAN. r²SCAN's barrier is from single points on the deciding structures, at 520 eV with one mean-value k-point. Those runs were made earlier, and aren't among the times below.", "known_error": "It missed 5 measured barriers in oxides by 0.42 eV on average (at worst 1.16 too low).", "doubts": ["Some of these results are doubtful; see the notes after them."], "barrier_eV": 2.13, "notes_on_the_results": {"doubts": ["1 of the search's elastic bands or relaxations gave no result, which could hide a lower path."]}}, {"method": "HSE06", "program": "dft", "how": "r²SCAN's value, plus the change from r²SCAN to HSE06 in self-consistent single points, in 96 sites at 520 eV with one mean-value k-point.", "known_error": "It missed 5 measured barriers in oxides by 0.44 eV on average (at worst 1.17 too low).", "barrier_eV": 2.26}, {"method": "RPA+ on r²SCAN's orbitals", "program": "dft", "how": "r²SCAN's value, plus the change from r²SCAN to exact exchange with random-phase correlation and a local short-range correction, evaluated once on r²SCAN's orbitals. That is for the whole cell of 96 sites at 500 eV, without the cores' correlation, at the one k-point (½, ½, 0).", "known_error": "It missed 5 measured barriers in oxides by 0.47 eV on average (at worst 1.16 too low). Another k-point moved its change by up to 0.24 eV in a test with a small gap, and by 0.03 or less in four others.", "barrier_eV": 2.11, "each_run_with_its_scf": ["71.4 minutes on 60 vCPUs, with 38 GiB", "61.4 minutes on 60 vCPUs, with 38 GiB"]}, {"method": "RPA+ on HSE06's orbitals", "program": "dft", "how": "HSE06's value, plus the change from HSE06 to exact exchange with random-phase correlation and a local short-range correction, evaluated once on HSE06's orbitals. That is for the whole cell of 96 sites at 500 eV, without the cores' correlation, at the one k-point (½, ½, 0).", "known_error": "It missed 5 measured barriers in oxides by 0.47 eV on average (at worst 1.16 too low). Other k-points moved its change by up to 0.05 eV in five hops in Si and Ge.", "barrier_eV": 2.14, "each_run_with_its_scf": ["75.0 minutes on 60 vCPUs, with 60 GiB", "70.6 minutes on 60 vCPUs, with 60 GiB"]}, {"method": "CCSD(T) embedded in RPA+", "program": "dft", "how": "The value in RPA+ on HSE06's orbitals, plus the change when coupled cluster with singles, doubles and perturbative triples replaces it for a region around the defect, in the same cell and at the same k-point. It keeps about 8 to 11 virtual natural orbitals for each occupied one, with an MP2 correction for more. The rest of the crystal stays in RPA+.", "known_error": "It missed 5 measured barriers in oxides by 0.46 eV on average (at worst 1.13 too low). A larger region or more virtual orbitals moved it by up to 0.03 eV in five simple closed-shell hops.", "why_null": "It wasn't run, since a region of whole shells, with all the nearest neighbours of the atoms that change, would have over about 48 occupied orbitals, the limit that was set for these machines' memory.", "barrier_eV": null}], "structures": {"about": "r²SCAN's places in the smaller cell, in Å, of the atoms near the change, at the minimum and then at the saddle, where like atoms are paired by nearness. The saddle needn't lie beside the minimum, so the arrows needn't show a single hop, and an atom's periodic image may be nearer to the guest than the place that is shown.", "unit_cell_ang": [[5.246, 0.0, 0.0], [0.0, 5.03, 0.0], [0.0, 0.0, 5.059]], "supercell_ang": [[10.493, 0.0, 0.0], [5.246, 10.061, 0.0], [5.246, 0.0, 10.118]], "atoms": ["Al 0.00 0.00 0.00 → -0.22 0.31 -1.01", "O -0.06 1.44 -3.44 → -0.07 1.22 -2.68", "O 1.30 -1.08 0.84 → 1.87 -1.60 1.00", "O 1.28 0.85 -0.94 → 1.29 0.81 -0.43", "O -0.43 -1.16 -1.40 → -0.36 -1.27 -1.69", "O -1.25 1.27 -0.79 → -1.43 1.47 -0.58", "O -1.12 -1.16 0.95 → -0.73 -0.94 0.75", "O -0.04 1.31 1.37 → -0.01 1.61 1.76", "Hf 0.88 -0.26 -2.82 → 1.01 -0.46 -3.16", "Hf 0.47 -2.73 -0.19 → 0.51 -2.61 -0.24", "Hf -1.82 2.40 -2.72 → -1.87 2.43 -2.68", "Hf 0.48 2.46 -5.22 → 0.52 2.51 -5.32", "Hf 0.82 -0.03 2.67 → 0.85 -0.16 2.26", "Hf 3.46 -2.70 2.48 → 3.38 -2.57 2.29", "Hf 3.09 -0.20 -0.14 → 3.15 -0.24 -0.20", "O 2.56 0.81 1.73 → 2.67 0.72 1.77", "O 2.10 -1.58 -1.46 → 2.10 -1.47 -1.60", "O -0.75 3.79 -3.98 → -0.72 3.61 -3.98", "O 2.07 -1.54 3.52 → 1.99 -1.62 3.55", "O 4.19 -1.34 1.12 → 4.47 -1.19 1.06", "Hf -2.63 -0.20 -0.16 → -2.60 -0.18 0.07", "O -2.65 0.69 -3.36 → -2.64 0.72 -3.42", "Hf 0.52 2.67 -0.23 → 0.53 2.73 -0.07", "O 2.59 0.77 -3.48 → 2.65 0.69 -3.43", "O -0.09 -3.52 1.61 → -0.07 -3.47 1.59", "O -0.70 -1.23 -3.94 → -0.72 -1.24 -4.11", "O 2.45 -4.12 1.47 → 2.51 -4.26 1.58", "O -1.18 1.40 -6.01 → -1.23 1.45 -5.90", "O 1.87 3.45 -3.99 → 1.86 3.36 -3.97", "O -0.62 3.80 -1.48 → -0.63 3.83 -1.45", "O 1.41 0.78 -5.92 → 1.23 0.61 -5.62", "Hf -2.06 -0.26 -5.20 → -2.19 -0.25 -5.29"]}, "run_times": ["r²SCAN single point, in the DFT code, 2 runs (97 atoms): 16 to 20 s each on 16 vCPUs (AMD EPYC).", "HSE06 single point, in the DFT code, 2 runs (97 atoms): 99 to 100 s each on 16 vCPUs (AMD EPYC).", "RPA+ single point on r²SCAN's orbitals, in the DFT code, 2 runs (97 atoms): 3,685 to 4,286 s each on 60 vCPUs (Intel Xeon).", "RPA+ single point on HSE06's orbitals, in the DFT code, 2 runs (97 atoms): 4,238 to 4,502 s each on 60 vCPUs (Intel Xeon)."]}